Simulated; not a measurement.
{"material": "amorphous SiO₂/largely crystalline HfO₂ with an oxide layer of 50% Al and 50% Sn", "family": "dipole layers between amorphous silica and largely crystalline hafnia", "design": {"dopant": "Al", "codopant": "Sn", "share": 50}, "added_cations_1e14_per_cm2": {"Al": 3.63, "Sn": 3.63}, "method": "Learned potentials made this structure. NEP89 quenched the two films, and PET-MAD relaxed them, and then, with every mass set to 25 u, melted the middle of the stack at 5000 K, held it at 3200 K for 4.5 ps, cooled it to 1400 K in 9 ps and then to 100 K, and relaxed it. r²SCAN at 500 eV (PAW, Γ point, dipole correction) then relaxed it for up to 12 steps, towards 0.12 eV/Å. Atoms tagged 0 stayed where the potentials put them, and those tagged 2 moved as one body. The undoped stacks' and crystalline oxides' values were calculated beforehand in the DFT code, with the same PAW files. A threshold shift is the vacuum step of a blank, which is the same stack with a layer of HfO₂, less this stack's.", "check_against_measurements": "This method missed its check: for six elements, differences between mean shifts were 0.32 V off, where 0.25 was allowed and predicting no change gives 0.44. That supports a large change's direction, and not its size. The other quantities are unchecked. Measured with Al alone, in other stacks: +40 mV for each 10¹⁴/cm² (Suarez-Segovia et al., IEEE Electron Device Letters), and +0.12 V for 0.56 nm of its oxide (Zheng et al., IEEE Transactions on Electron Devices, 2022). No measured shift was compared for Sn.", "limits": "There is no silicon channel, gate metal or fixed charge, and the layer was put at the interface by hand. The potentials have no explicit long-range electrostatics. PET-MAD's energies favour large dipoles more than r²SCAN's do, so it probably exaggerates differences between layers. The slab's free faces can set its gap. The melt's height is fixed by an assumed volume for each oxide, which the added thickness mostly repeats.", "note": "This is one small glass. Its step scatters from glass to glass by 0.6 to 1.2 V, depending on the layer, so only the mean of many is a prediction. A state's shares are as the DFT code divides it among the atoms, and another division would give other shares.", "zero_of_the_shifts": "The blank only adds HfO₂ to HfO₂, which should shift nothing, yet its vacuum step lies 0.26 ± 0.05 V from that of the stack with no layer, for an unknown cause. So the zero of these shifts is unsure by about that much, and those from the blank were mostly more negative than the measured ones.", "threshold_shift_of_all_cells_V": {"mean": 0.034, "standard_error": 0.079, "cells": 118, "mean_from_the_stack_with_no_layer": 0.298}, "r2SCAN": {"vacuum_step_hafnia_less_silica_eV": -0.581, "slab_gap_eV": 1.094, "highest_filled_state_shares": {"O": 0.96, "Si": 0.0, "Hf": 0.04, "Sn": 0.0, "Al": 0.0}, "lowest_empty_state_shares": {"O": 0.53, "Si": 0.03, "Hf": 0.01, "Sn": 0.42, "Al": 0.01}, "threshold_shift_V": -0.708, "largest_force_left_eV_per_angstrom": 1.08, "dopants": {"Al": {"effective_coordination_number": 4.24, "oxygen_bond_angstrom": 1.813, "share_of_its_oxygens_on_Si": 0.28, "share_of_its_oxygens_on_Hf": 0.5}, "Sn": {"effective_coordination_number": 4.14, "oxygen_bond_angstrom": 1.991, "share_of_its_oxygens_on_Si": 0.31, "share_of_its_oxygens_on_Hf": 0.38}}, "Si_O_Si_bridges": 42, "oxygens_on_one_Si": 12, "O_O_bonds": 0}, "structure_from_the_learned_potentials": {"cell_angstrom": [10.5, 10.5, 29.0], "elements": "O O O Si O Si Si Si Si O O O Si O O Si O O Si O Si O O Si O Si O Si O Si O O O O O Si O O Si O Si O O O O O O Si O O O O O O O Si O Si Si Si Si O Si O O O O O Si O O O O Hf O Hf Hf O O O O O O O O O Hf Hf O O O Hf O Hf O O O O Hf O Hf O O O Hf O Hf Hf O O O O Hf Hf Hf O Hf Hf O Hf O O O Hf Hf Hf O O O Hf O Hf O O O O O O O O Hf O O O O O O Sn O O O O O Sn O O O Al Al O Sn Sn O O Al Al", "tags": "1010011110010111110000110000100011111101010100100001000111101011010101002212212212222111212111222221221121112122122111121111221212211121211112221111111111111111111111", "positions_angstrom": [[3.174, 5.344, 9.966], [8.64, 5.703, 7.593], [2.285, 9.826, 9.16], [5.654, 4.928, 6.783], [6.681, 10.021, 8.893], [5.984, 0.982, 9.218], [1.343, 4.045, 11.83], [4.003, 4.513, 11.122], [1.734, 4.907, 9.279], [6.353, 4.644, 8.23], [8.553, 8.902, 7.475], [0.65, 2.653, 12.338], [1.719, 0.686, 8.574], [7.229, 3.487, 12.35], [8.034, 6.387, 12.243], [9.677, 9.374, 11.533], [4.618, 0.937, 10.118], [8.13, 9.061, 12.099], [2.967, 1.622, 6.005], [2.766, 3.223, 5.694], [8.082, 9.222, 8.972], [2.188, 3.916, 8.063], [7.613, 7.847, 9.861], [1.072, 1.284, 11.505], [8.873, 7.211, 5.446], [7.969, 4.474, 8.44], [9.904, 9.843, 5.434], [2.728, 4.519, 6.648], [1.289, 5.485, 12.546], [0.227, 0.651, 5.975], [0.451, 7.987, 6.815], [4.494, 1.259, 5.511], [5.351, 3.861, 10.525], [0.033, 8.21, 12.223], [8.035, 4.285, 10.028], [2.698, 8.295, 9.441], [1.192, 1.513, 9.879], [5.853, 7.586, 11.949], [8.563, 2.838, 6.052], [2.535, 0.694, 11.928], [8.208, 5.837, 6.022], [7.007, 1.892, 10.105], [2.876, 1.287, 7.599], [4.821, 1.798, 12.726], [8.455, 3.114, 7.666], [5.592, 3.574, 5.918], [2.987, 1.022, 16.163], [9.53, 8.482, 6.261], [0.432, 0.506, 7.59], [6.58, 5.996, 5.975], [1.726, 0.815, 5.313], [1.632, 7.61, 10.377], [4.114, 5.325, 6.909], [0.811, 6.047, 8.602], [7.326, 1.817, 5.637], [7.401, 7.686, 11.49], [4.754, 9.81, 12.132], [4.158, 0.744, 11.695], [4.393, 8.271, 11.746], [1.43, 6.865, 7.35], [6.879, 3.368, 10.789], [1.761, 5.754, 6.198], [5.765, 3.317, 17.071], [0.735, 4.236, 10.328], [8.563, 4.352, 5.366], [4.363, 5.316, 12.444], [5.712, 1.647, 7.75], [4.155, 8.248, 10.132], [5.797, 2.002, 6.179], [2.864, 3.449, 11.583], [2.737, 7.598, 7.98], [9.898, 2.016, 5.671], [8.262, 3.071, 21.874], [9.735, 10.07, 23.258], [9.439, 3.15, 17.712], [9.737, 3.07, 23.259], [1.898, 8.32, 22.155], [8.968, 8.806, 16.197], [0.531, 4.818, 23.626], [3.011, 6.57, 21.871], [9.729, 1.421, 19.899], [5.732, 6.572, 21.677], [8.59, 1.321, 23.687], [3.339, 4.82, 23.685], [8.26, 6.573, 21.875], [6.914, 5.13, 19.879], [2.976, 1.444, 18.142], [2.959, 8.017, 18.401], [0.53, 8.321, 23.629], [9.591, 4.729, 19.73], [5.731, 10.07, 21.678], [5.955, 10.018, 19.557], [1.575, 6.482, 17.948], [0.169, 6.537, 19.454], [0.484, 3.069, 21.671], [5.779, 1.32, 23.634], [3.013, 3.07, 21.87], [8.59, 8.322, 23.687], [4.485, 3.069, 23.261], [4.665, 0.702, 18.681], [7.148, 1.321, 22.162], [3.338, 1.321, 23.684], [3.92, 8.426, 16.656], [7.475, 9.982, 18.116], [7.15, 4.821, 22.161], [1.058, 4.516, 15.892], [5.732, 6.772, 19.532], [0.495, 10.103, 19.493], [0.482, 10.069, 21.672], [4.462, 8.457, 19.635], [0.482, 6.571, 21.672], [8.591, 4.823, 23.686], [5.396, 6.753, 16.249], [7.146, 8.322, 22.164], [1.9, 4.818, 22.155], [1.802, 1.366, 19.949], [2.596, 4.83, 17.074], [7.517, 4.997, 13.541], [1.722, 3.112, 17.995], [4.482, 10.07, 23.262], [1.588, 8.224, 20.022], [5.863, 5.377, 14.558], [1.572, 4.852, 20.064], [8.084, 4.756, 18.313], [1.899, 1.321, 22.155], [9.736, 6.571, 23.258], [4.194, 6.253, 18.226], [5.78, 4.82, 23.631], [5.897, 2.414, 15.735], [4.483, 6.569, 23.261], [5.734, 3.069, 21.677], [8.327, 1.294, 18.497], [3.127, 7.765, 12.606], [6.96, 2.792, 18.066], [3.338, 8.32, 23.683], [9.736, 8.514, 19.104], [0.53, 1.321, 23.626], [7.09, 1.107, 20.085], [6.324, 4.884, 17.025], [7.001, 8.27, 20.119], [0.436, 3.17, 19.567], [3.01, 10.07, 21.871], [8.259, 10.071, 21.874], [5.778, 8.32, 23.636], [9.353, 9.673, 9.904], [10.15, 0.386, 17.753], [10.382, 0.279, 11.944], [6.75, 9.788, 14.515], [6.675, 7.378, 17.787], [9.977, 1.375, 15.147], [2.111, 9.949, 18.166], [4.192, 3.335, 17.562], [8.767, 4.297, 14.87], [10.14, 3.222, 15.755], [3.595, 5.879, 15.615], [1.557, 9.333, 15.275], [3.41, 3.522, 14.66], [1.497, 7.232, 12.063], [4.147, 5.016, 14.129], [4.632, 10.303, 14.775], [10.414, 10.09, 15.937], [4.316, 1.807, 14.67], [6.284, 7.94, 15.027], [9.076, 6.453, 17.964], [3.202, 9.748, 15.708], [8.37, 8.255, 17.826]]}, "structure_after_r2SCAN": {"cell_angstrom": [10.5, 10.5, 29.0], "elements": "O O O Si O Si Si Si Si O O O Si O O Si O O Si O Si O O Si O Si O Si O Si O O O O O Si O O Si O Si O O O O O O Si O O O O O O O Si O Si Si Si Si O Si O O O O O Si O O O O Hf O Hf Hf O O O O O O O O O Hf Hf O O O Hf O Hf O O O O Hf O Hf O O O Hf O Hf Hf O O O O Hf Hf Hf O Hf Hf O Hf O O O Hf Hf Hf O O O Hf O Hf O O O O O O O O Hf O O O O O O Sn O O O O O Sn O O O Al Al O Sn Sn O O Al Al", "tags": "1010011110010111110000110000100011111101010100100001000111101011010101002212212212222111212111222221221121112122122111121111221212211121211112221111111111111111111111", "positions_angstrom": [[3.285, 5.405, 9.837], [8.64, 5.703, 7.593], [2.246, 9.824, 9.214], [5.654, 4.928, 6.783], [6.681, 10.021, 8.893], [6.012, 1.002, 9.193], [1.501, 4.187, 11.862], [4.128, 4.763, 11.084], [1.805, 4.949, 9.255], [6.353, 4.644, 8.23], [8.553, 8.902, 7.475], [0.813, 2.785, 12.331], [1.719, 0.686, 8.574], [7.466, 3.477, 12.381], [8.15, 6.428, 12.232], [9.754, 9.542, 11.488], [4.622, 0.876, 10.048], [8.106, 9.266, 12.106], [2.967, 1.622, 6.005], [2.766, 3.223, 5.694], [8.082, 9.222, 8.972], [2.188, 3.916, 8.063], [7.682, 7.861, 9.897], [1.149, 1.428, 11.483], [8.873, 7.211, 5.446], [7.969, 4.474, 8.44], [9.904, 9.843, 5.434], [2.728, 4.519, 6.648], [1.32, 5.603, 12.606], [0.227, 0.651, 5.975], [0.451, 7.987, 6.815], [4.494, 1.259, 5.511], [5.497, 4.027, 10.656], [0.008, 8.343, 12.196], [8.101, 4.29, 10.022], [2.691, 8.291, 9.439], [1.238, 1.58, 9.859], [5.971, 7.886, 12.017], [8.563, 2.838, 6.052], [2.617, 0.834, 11.9], [8.208, 5.837, 6.022], [6.987, 1.909, 10.142], [2.876, 1.287, 7.599], [5.11, 1.86, 12.482], [8.455, 3.114, 7.666], [5.592, 3.574, 5.918], [3.842, 1.668, 15.897], [9.53, 8.482, 6.261], [0.432, 0.506, 7.59], [6.58, 5.996, 5.975], [1.726, 0.815, 5.313], [1.677, 7.576, 10.41], [4.114, 5.325, 6.909], [0.811, 6.047, 8.602], [7.326, 1.817, 5.637], [7.504, 7.673, 11.496], [4.753, 9.871, 12.186], [4.198, 0.869, 11.617], [4.358, 8.239, 11.741], [1.43, 6.865, 7.35], [6.98, 3.4, 10.844], [1.761, 5.754, 6.198], [6.584, 3.945, 16.735], [0.87, 4.327, 10.378], [8.563, 4.352, 5.366], [4.423, 5.842, 12.233], [5.712, 1.647, 7.75], [4.171, 8.284, 10.143], [5.797, 2.002, 6.179], [3.052, 3.687, 11.66], [2.737, 7.598, 7.98], [9.898, 2.016, 5.671], [9.225, 3.699, 21.517], [10.699, 10.698, 22.902], [10.299, 3.709, 17.518], [10.701, 3.698, 22.902], [2.862, 8.948, 21.799], [9.809, 9.292, 15.881], [1.495, 5.446, 23.27], [3.975, 7.198, 21.514], [10.656, 1.979, 19.572], [6.696, 7.2, 21.32], [9.554, 1.949, 23.33], [4.303, 5.448, 23.328], [9.223, 7.201, 21.518], [7.814, 5.712, 19.516], [3.927, 2.094, 17.893], [3.85, 8.613, 18.186], [1.494, 8.949, 23.272], [10.511, 5.386, 19.392], [6.695, 10.698, 21.321], [6.875, 10.614, 19.229], [2.336, 7.265, 17.684], [0.945, 7.262, 19.151], [1.448, 3.697, 21.314], [6.743, 1.948, 23.277], [3.977, 3.698, 21.514], [9.554, 8.95, 23.331], [5.449, 3.697, 22.904], [5.6, 1.238, 18.264], [8.112, 1.949, 21.806], [4.302, 1.949, 23.327], [4.691, 8.925, 16.336], [8.362, 10.588, 17.763], [8.114, 5.449, 21.804], [1.696, 5.33, 15.842], [6.64, 7.38, 19.233], [1.39, 10.735, 19.158], [1.446, 10.697, 21.315], [5.385, 9.066, 19.355], [1.446, 7.199, 21.315], [9.555, 5.451, 23.33], [6.03, 7.216, 16.034], [8.11, 8.95, 21.807], [2.864, 5.446, 21.799], [2.757, 1.927, 19.597], [3.241, 5.459, 17.183], [7.881, 4.968, 13.615], [2.477, 3.572, 17.593], [5.446, 10.698, 22.905], [2.48, 8.93, 19.692], [6.252, 5.799, 14.272], [2.597, 5.395, 19.467], [8.975, 5.347, 17.975], [2.863, 1.948, 21.798], [10.699, 7.199, 22.902], [4.998, 6.829, 18.011], [6.744, 5.447, 23.274], [6.651, 3.273, 15.219], [5.447, 7.197, 22.904], [6.698, 3.697, 21.32], [9.213, 1.88, 18.159], [3.078, 7.971, 12.651], [7.828, 3.338, 17.575], [4.301, 8.948, 23.326], [10.597, 9.157, 18.808], [1.494, 1.949, 23.27], [7.991, 1.744, 19.717], [7.119, 5.507, 16.718], [7.958, 8.861, 19.726], [1.27, 3.758, 19.241], [3.974, 10.698, 21.515], [9.223, 10.699, 21.518], [6.742, 8.948, 23.279], [9.336, 9.752, 9.9], [11.032, 0.945, 17.428], [10.428, 0.436, 11.926], [6.456, 9.722, 13.489], [7.407, 8.007, 17.41], [10.7, 2.006, 14.948], [3.08, 10.535, 17.664], [5.045, 3.877, 17.295], [9.349, 4.684, 14.861], [11.021, 3.826, 15.575], [4.199, 6.328, 15.547], [2.341, 10.057, 14.926], [3.894, 3.952, 14.257], [1.479, 7.33, 12.104], [4.511, 5.53, 13.983], [5.528, 10.92, 14.727], [11.136, 10.658, 15.605], [5.008, 2.41, 14.424], [6.909, 8.253, 14.612], [9.828, 7.112, 17.697], [3.812, 10.373, 15.811], [9.144, 8.874, 17.514]]}, "run_times": ["melt and quench of 2 cells with the learned potential PET-MAD, 64 runs (166 atoms): 2,218 to 4,771 s each on 4 vCPUs (AMD EPYC, Intel Xeon).", "r²SCAN relaxation, 128 runs (166 atoms): 93 to 1,556 s each on 16 vCPUs (AMD EPYC, Intel Xeon).", "HSE06 single point, 4 runs (166 atoms): 420 to 564 s each on 16 vCPUs (AMD EPYC)."]}